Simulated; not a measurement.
{"formula": "WMoO6", "space_group": "Amm2", "property": "Seebeck coefficient against doping and temperature", "of": {"carriers": "electrons"}, "method": {"name": "Boltzmann equation at a constant relaxation time, on r²SCAN's bands with spin–orbit coupling", "program": "The DFT code and BoltzTraP2 26.3.1"}, "notes": ["BoltzTraP2 interpolated the bands from 588 k-points that symmetry leaves distinct, and misses further points near the edges by about 1 meV.", "Each mass is that of one parabolic band with as many electrons and the same conductivity or Seebeck coefficient.", "The values without an axis are for grains of all orientations side by side.", "While one sign of carrier conducts, the coefficient depends on how the relaxation time changes with energy, and not on its length. The second set of values has scattering in proportion to the density of states, which in doped crystals missed measurements by more, nearly always falling short, and sometimes had the wrong sign.", "The highest power factor is sought among the dopings of 10¹⁷ to 10²¹ per cm³ that give the coefficient the carriers' own sign, and leave the Fermi level within 0.5 eV of the gap.", "Doping only moves the Fermi level in the static crystal's bands, which is crude at 10²¹ per cm³. Phonon drag and polarons are left out, and whether the crystal can be so doped or so heated isn't calculated.", "The remaining notes are on the crystal's structure and ground state.", "The gap in r²SCAN is typically 20 to 30% too narrow, by our tests."], "caution": "Some of these results are doubtful; see the notes after them.", "structure": {"cell": {"a": 7.364, "b": 5.512, "c": 5.559}, "sites": [["W", "2a", 0, 0, 0], ["Mo", "2b", 0.5, 0, 0.1482], ["O", "4c", 0.2509, 0, 0.0693], ["O", "4d", 0, 0.2455, 0.7965], ["O", "4e", 0.5, 0.2443, 0.3425]], "relaxed_in": "r²SCAN", "starting_structure": "a calculated one from the Materials Project"}, "values": {"net_doping_per_cm3": [1e+18, 1e+19, 1e+20, 1e+21], "seebeck_coefficient_microvolt_per_K": {"300 K": [-508, -322, -184, -50], "600 K": [-652, -455, -266, -92], "900 K": [-704, -506, -310, -124]}, "seebeck_coefficient_with_scattering_by_density_of_states_microvolt_per_K": {"300 K": [-381, -193, -67, -41], "600 K": [-533, -339, -174, -76], "900 K": [-624, -427, -243, -102]}, "seebeck_coefficient_by_axis_microvolt_per_K": {"a": {"300 K": [-509, -321, -180, -49], "600 K": [-649, -452, -263, -91], "900 K": [-701, -503, -308, -122]}, "b": {"300 K": [-505, -319, -188, -50], "600 K": [-655, -458, -269, -94], "900 K": [-706, -508, -312, -126]}, "c": {"300 K": [-511, -326, -192, -51], "600 K": [-658, -461, -272, -95], "900 K": [-709, -511, -314, -127]}}, "conductivity_over_relaxation_time_1e18_per_ohm_m_s": {"300 K": [0.052, 0.51, 5.0, 48], "600 K": [0.049, 0.49, 4.9, 46], "900 K": [0.048, 0.48, 4.7, 45]}, "conductivity_over_relaxation_time_by_axis_1e18_per_ohm_m_s": {"a": {"300 K": [0.1, 1.0, 9.9, 91], "600 K": [0.096, 0.96, 9.5, 89], "900 K": [0.092, 0.92, 9.1, 86]}, "b": {"300 K": [0.027, 0.26, 2.5, 25], "600 K": [0.026, 0.26, 2.6, 25], "900 K": [0.025, 0.25, 2.5, 24]}, "c": {"300 K": [0.026, 0.26, 2.5, 26], "600 K": [0.026, 0.26, 2.6, 26], "900 K": [0.026, 0.26, 2.6, 25]}}, "undoped_seebeck_coefficient_microvolt_per_K": {"900 K": -548}, "undoped_seebeck_coefficient_with_scattering_by_density_of_states_microvolt_per_K": {"900 K": -945}, "undoped_seebeck_coefficient_by_axis_microvolt_per_K": {"a": {"900 K": -799}, "b": {"900 K": -238}, "c": {"900 K": -207}}, "undoped_conductivity_over_relaxation_time_1e18_per_ohm_m_s": {"900 K": 0.00035}, "undoped_conductivity_over_relaxation_time_by_axis_1e18_per_ohm_m_s": {"a": {"900 K": 0.00059}, "b": {"900 K": 0.00022}, "c": {"900 K": 0.00023}}, "undoped_carriers_of_each_sign_per_cm3": {"900 K": 5500000000000000.0}, "fermi_level_above_the_conduction_band_bottom_eV": {"300 K": [-0.07, -0.01, 0.07, 0.23], "600 K": [-0.23, -0.1, 0.02, 0.23], "900 K": [-0.41, -0.23, -0.04, 0.21]}, "conductivity_mass_in_electron_masses": {"300 K": [0.55, 0.55, 0.57, 0.59], "600 K": [0.57, 0.57, 0.58, 0.61], "900 K": [0.59, 0.59, 0.59, 0.62]}, "seebeck_mass_in_electron_masses": {"300 K": [1.1, 1.2, 1.8, 1.7], "600 K": [1.7, 1.7, 1.8, 1.6], "900 K": [1.7, 1.7, 1.7, 1.6]}, "highest_power_factor_over_relaxation_time_1e10_W_per_m_K2_s": {"300 K": 22, "600 K": 48, "900 K": 74}, "doping_at_that_power_factor_per_cm3": {"300 K": 3e+20, "600 K": 4e+20, "900 K": 6e+20}, "seebeck_coefficient_at_that_power_factor_microvolt_per_K": {"300 K": -125, "600 K": -156, "900 K": -162}, "gap_of_these_bands_eV": 1.79}, "ground_state": {"method": "r²SCAN", "program": "dft", "energy_above_hull_meV_per_atom": 7, "magnetic_order": "none"}, "notes_on_the_results": {"notes": ["The bands have a gap of 1.79 eV, against a gap of 1.85 eV without spin–orbit coupling.", "Within 0.3 eV of their bottom, the conduction bands have minima at Γ (one valley) and at Γ (one valley, 0.22 eV higher).", "The undoped values hang on the gap, and the coefficient above all on the assumption that electrons and holes have the same relaxation time. At 900 K they hold only for a perfect crystal, since a real one's defects can outnumber so few carriers. At 900 K the coefficient can be tens of μV/K off, since the sums count no state over 18 kT from the Fermi level. At 300 and 600 K the gap is too wide for the sums to give them."], "on_the_method": {"known_error": "In our only tests with gaps over 1 eV in r²SCAN, on three oxides and TiCoSb, whose gaps reach 2.2 eV, it fell short of all 14 measured coefficients, typically by a third."}}, "run_times": {"this_property": ["r²SCAN+SOC single point with band energies, 3 runs (8 atoms, 72 k-points): from 13 s (bands at 80 k-points) to 32 s (bands at 294 k-points) on 16 vCPUs (AMD EPYC), summing to 69 s.", "BoltzTraP2, band interpolation and Boltzmann transport (8 atoms, 18 bands, 588 irreducible k-points): 14 s on 4 vCPUs (AMD EPYC).", "BoltzTraP2, band interpolation and search for valleys (8 atoms, 18 bands, 588 irreducible k-points): 8 s on 4 vCPUs (AMD EPYC).", "Together these used 20 vCPU-minutes."]}}